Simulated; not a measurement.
{"formula": "Zn2NiPoO6", "space_group": "C2/c", "property": "band gap", "method": {"name": "HSE06, without phonons or spin–orbit coupling", "program": "dft", "known_error": "In our tests on 44 magnetic insulators of 3d metals, HSE06 missed the measured gap, mostly an edge of absorption, by 0.7 eV on average, and was usually too wide."}, "notes": ["Whether the gap is direct is judged in the zone of the magnetic cell, which is twice as large as the crystal's primitive cell and folds its bands.", "Spin–orbit coupling, which is left out, may narrow or close this gap.", "In our tests on 27 insulators with polonium, it took 0.7 eV off the gap in the median, and up to 1.5.", "HSE06 can hold up moments and open a false gap in a compound that is really a metal, as many with one d electron or a mixed valence are.", "HSE06 with spin–orbit coupling isn't set up here for magnets.", "The remaining notes are on the crystal's structure and ground state.", "Nearly all the compounds of Po from which the hull is built are copies of like elements' compounds, so a missing competing phase is likelier than usual.", "r²SCAN+U can choose the wrong magnetic order, or give one to a crystal that really has none."], "caution": "The crystal's structure or ground state is in some doubt; see the notes after the results.", "values": {"band_gap_eV": 0.67, "gap_type": "indirect, but nearly direct", "least_direct_gap_eV": 0.68, "band_gap_with_spin_orbit_eV": null, "sizes_of_the_largest_moments_within_atomic_spheres_μB": {"Ni": 1.7, "O": 0.1}}, "structure": {"cell": {"a": 10.45, "b": 8.747, "c": 5.438, "beta": 112.7}, "sites": [["Zn", "8f", 0.2113, 0.0913, 0.3821], ["Ni", "4e", 0, 0.4151, 0.25], ["Po", "4e", 0, 0.7616, 0.25], ["O", "8f", 0.1082, 0.4144, 1.0054], ["O", "8f", 0.1235, 0.0777, 0.9963], ["O", "8f", 0.1252, 0.2611, 0.5241]], "relaxed_in": "r²SCAN+U (U = 2.4 eV on Ni)", "starting_structure": "a guess, made by putting other elements into another crystal's structure, with its cell estimated from like compounds, by learned potentials and a fit to DFT's volumes"}, "ground_state": {"method": "r²SCAN+U", "program": "dft", "energy_above_hull_meV_per_atom": 64, "band_gap_eV": 0.0, "band_gap_with_spin_orbit_eV": 0.0, "magnetic_order": "antiferromagnetic", "kind_of_order_is_decided_in_this_method": false}, "notes_on_the_results": {"notes": ["The structure was relaxed as a metal's, since r²SCAN+U leaves it no gap.", "The remaining notes are on the crystal's structure and ground state.", "The magnetic order is undecided, since the lowest states are too close to rank with confidence.", "The crystal comes out as a metal with its U, which suits insulators: a U favours moments, and an order of charges or orbitals that would open a gap can be missed."]}, "run_times": {"this_property": ["HSE06 single point with band energies, 3 runs (40 atoms, 45 k-points, spin-polarised): from 4.3 min to 4.8 min (both of those: bands at 9 k-points) on 32 vCPUs (Intel Xeon), summing to 14 min.", "PBEsol+U single point, 2 runs (40 atoms, 6 k-points, spin-polarised): 27 to 31 s each on 4 vCPUs (Intel Xeon).", "PBEsol+U search for the lowest filling of the orbitals (40 atoms, 6 k-points, spin-polarised, light settings): 22 s on 4 vCPUs (Intel Xeon).", "Together these used 7.4 vCPU-hours."]}}